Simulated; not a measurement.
{"formula": "GaTe", "space_group": "P6_3/mmc", "property": "large polarons", "method": {"name": "r²SCAN+rVV10, by Fröhlich's model and Feynman's solution of it, from the band masses, the Born charges and the vibrations at Γ, with the response to a field in r²SCAN", "program": "dft", "known_error": "In our tests on six simple semiconductors and halides, the electrons' coupling lay within 20% of the value that follows from measurements in five (listed by Devreese, arXiv:cond-mat/0004497) and was half of it in CuCl (whose measured phonon we took from memory), and holes, edges of d or f bands and compounds of Pb, Bi or Po weren't tested."}, "notes": ["Spin–orbit coupling is left out. Where the edge is made of the p, d or f levels of Te, it can change a mass severalfold, and the other values change with the mass.", "Masses are in electron masses, at the polar phonons' energy from each band edge, and α is the Fröhlich coupling. The model leaves out short-range forces, which can trap a carrier whatever its α.", "The remaining notes are on the crystal's structure and ground state.", "Without spin–orbit coupling, a narrow gap in r²SCAN+rVV10 of a compound of Sb, Te, Hg or Tl can be too wide as well as too narrow."], "caution": "Some of these results are doubtful; see the notes after them.", "structure": {"cell": {"a": 4.068, "c": 16.987}, "sites": [["Ga", "4f", "1/3", "2/3", 0.1786], ["Te", "4f", "1/3", "2/3", 0.6044]], "relaxed_in": "r²SCAN+rVV10", "starting_structure": "a calculated one from the Materials Project"}, "values": {"electron_frohlich_coupling": 0.223, "electron_polaron_binding_meV": 5.5, "electron_polaron_mass_m_e": 0.27, "hole_frohlich_coupling": 0.272, "hole_polaron_binding_meV": 6.8, "hole_polaron_mass_m_e": 0.27, "mean_longitudinal_polar_phonon_meV": 25}, "ground_state": {"method": "r²SCAN+rVV10", "program": "dft", "energy_above_hull_meV_per_atom": 0, "magnetic_order": "none"}, "notes_on_the_results": {"notes": ["ε∞ is 8.43 and ε₀ is 10.1, and 1/ε∞ − 1/ε₀, as a mean over directions, is 0.0183. The longitudinal polar modes that screen most lie at about 24 meV.", "Electrons, at M: the conductivity mass is 0.26, and α uses ⟨√m⟩² = 0.27. Summed over the polar modes, α is 0.22, and with a mean phonon of 25 meV the length √(ħ/2mω) is 23.8 Å. The polaron is bound by 5.5 meV, and its mass is 0.27.", "Holes, at Γ: the conductivity mass is 0.25, and α uses ⟨√m⟩² = 0.36. Summed over the polar modes, α is 0.27, and with a mean phonon of 25 meV the length √(ħ/2mω) is 20.7 Å. The polaron is bound by 6.8 meV, and its mass is 0.27. With the band's anisotropy, the coupling is taken to add to the polaron's mass as α = 0.37 would in a round band. By direction and band, the masses run from about 0.097 to 0.91 or more, so one mass stands for them only roughly.", "The lowest vibration at Γ, at 17 cm⁻¹, is too near zero to tell whether the crystal would distort.", "With so narrow a calculated gap, ε∞ and a light band's mass can be far off, and the polarons' values with them."]}, "run_times": {"this_property": ["r²SCAN+rVV10 finite-difference Γ-point phonons with their ground state (8 atoms, 128 k-points): 84 s on 16 vCPUs (AMD EPYC).", "r²SCAN DFPT permittivity and Born charges with their ground state (8 atoms, 128 k-points, 576-point k-mesh for the field's response in a reduced basis): 3.4 min on 16 vCPUs (Intel Xeon).", "r²SCAN+rVV10 single point with band energies, 2 runs (8 atoms, 128 k-points): 27 s (bands at 42 k-points) and 32 s (bands at 49 k-points) on 4 vCPUs (AMD EPYC).", "Together these used 81 vCPU-minutes."]}}